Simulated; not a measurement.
{"formula": "Mg2MnN3", "space_group": "Cmc2_1", "property": "refractive index and optical absorption", "method": {"name": "r²SCAN by independent particles, moved to HSE06's gap, without excitons, local fields, phonons or spin–orbit coupling", "program": "dft", "known_error": "We have no test on magnets, and in our tests on 54 other crystals with direct gaps over 1.2 eV, it missed the refractive index measured below the gap by 3% on average."}, "notes": ["The onsets share the error of HSE06's gap. In our tests on 44 magnetic insulators of 3d metals, HSE06 missed the measured gap, mostly an edge of absorption, by 0.7 eV on average, and was usually too wide.", "The remaining notes are on the crystal's structure and ground state.", "r²SCAN can choose the wrong magnetic order, or give one to a crystal that really has none."], "caution": "Some of these results are doubtful; see the notes after them.", "structure": {"cell": {"a": 9.894, "b": 5.77, "c": 4.913}, "sites": [["Mg", "8b", 0.1635, 0.1692, 0], ["Mn", "4a", 0, 0.3344, 0.4911], ["N", "4a", 0, 0.372, 0.1222], ["N", "8b", 0.1478, 0.1852, 0.5686]], "relaxed_in": "r²SCAN", "starting_structure": "a calculated one from the Materials Project"}, "values": {"refractive_index_at_long_wavelengths": 2.59, "electronic_permittivity": 6.73, "refractive_index_at_589_nm": 2.93, "refractive_index_at_589_nm_by_polarisation": {"along a": 2.99, "along b": 2.76, "along c": 3.05}, "birefringence_at_long_wavelengths": 0.193, "birefringence_at_589_nm": 0.29, "abbe_number": null, "onset_of_direct_absorption_at_1_per_μm_eV": 1.85, "onset_above_band_gap_eV": 0.0, "onset_of_direct_absorption_at_10_per_μm_eV": 2.92, "direct_absorption_at_589_nm_per_μm": 5.3, "efficiency_of_an_ideal_solar_cell_0.5_μm_thick_by_direct_absorption_percent": 25.6}, "ground_state": {"method": "r²SCAN", "program": "dft", "energy_above_hull_meV_per_atom": 110, "magnetic_order": "antiferromagnetic", "kind_of_order_is_decided_in_this_method": false}, "notes_on_the_results": {"notes": ["Every transition is moved up by 1.12 eV, which makes the least direct gap 1.85 eV, as in HSE06. That is also its band gap.", "The transition across r²SCAN's least direct gap is weak: its Kane energy 2|p|²/m is 0.06 eV, as a mean over polarisations (0.15 along a, 0.00 along b and 0.02 along c). No transition at that point up to 3.0 eV higher has a mean Kane energy of 1 eV.", "Some polarisation reaches 1 per μm at 1.85 eV, and at 2.25 eV all of them do, a spread of 0.39 eV. By axis, it is first reached at 1.85 eV along a, 2.20 eV along b and 1.87 eV along c.", "Up to 9 eV, the mean ε₂, smoothed by 0.1 eV, has peaks of 1.9 at 2.5 eV, 6.9 at 3.6 eV and 7.6 at 4.8 eV.", "Light of 589 nm lies above the direct gap, so the index there is the real part of a complex one, which we haven't tested and which can change fast with the wavelength. The mean index doesn't rise from 656 nm to 486, where it is 2.94 and 2.84, so it has no Abbe number.", "Sunlight (AM1.5G) offers 18.2 mA/cm² above the band gap of 1.85 eV, of which a film 500 nm thick on a mirror, with no reflection at its front, absorbs 17.9. With only the radiative loss of a perfect absorber with that gap, a film's efficiency would be 25.6%. That is as uncertain as the absorption near the edge.", "The shift exceeds the gap that it corrects, so the strength of the absorption near the edge is uncertain. Where that absorption is strong, the index is uncertain too, even at long wavelengths. In a magnet one shift for all transitions is crude, and those within an ion's own shell, which colour many such crystals, are missing.", "The order of its spins splits polarisations that the given structure makes alike, so the spread of the onsets is unsure, and the birefringence may owe something to that order.", "The remaining notes are on the crystal's structure and ground state.", "The magnetic order is undecided, since the lowest states are too close to rank with confidence.", "The gap depends on the order: in r²SCAN and on the same k-points, another state, with a net moment of 2.0 μB per formula unit, has a gap that is 0.28 eV narrower.", "Without a U, the gap in r²SCAN of a compound with moments on an open d shell can be several times too narrow."]}, "run_times": {"this_property": ["HSE06 single point with band energies (24 atoms, 32 k-points, bands at 4 k-points, spin-polarised): 69 s on 16 vCPUs (AMD EPYC).", "r²SCAN single point with independent-particle optics (24 atoms, 128 k-points, 64-point k-mesh for the optics, 185 bands, k·p interpolation between the k-points, spin-polarised): 81 s on 16 vCPUs (AMD EPYC).", "r²SCAN single point with independent-particle optics (24 atoms, 128 k-points, 1 k-point for the optics, 50 empty bands, spin-polarised): 88 s on 16 vCPUs (AMD EPYC).", "Together these used 63 vCPU-minutes."]}}